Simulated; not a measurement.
{"formula": "Zn2SnSiAs4", "space_group": "I-4", "property": "point defect", "of": {"defect": "Al on Zn's site", "site": ["Zn", "2a", 0, 0, 0]}, "method": {"name": "HSE06 supercell at one k-point, with the atoms held where r²SCAN left them after a search in PBEsol, and corrected for its size", "program": "VASP 6.6.1, with our DFT code for the band gap and the permittivities, and pydefect 0.10.1 for the correction", "known_error": "Twenty donors' levels were 0.13 eV from measured ones on average, but the eight deeper than 0.1 eV were 0.3 off and the worst 1.2."}, "notes": ["Charges from +1 to −1 were calculated, in a supercell of 48 atoms whose images lie 10.7 Å apart. There, at one mean-value k-point, away from Γ, VASP relaxed twelve defect structures with PBEsol, and then, with r²SCAN, the best at each charge that the defect held. A relaxation stops, often at its first step in the second functional, once it is predicted to gain under 4 meV more in the first or 8 meV in the second, and that gain is counted. One that runs out of steps may have up to 50 meV left. The size correction (after Kumagai and Oba) uses a static permittivity of 14.0 to 14.2 by axis. Of two sites it is on the one that is lowest at a charge of +1, by 0.06 eV in PBEsol. Its other charges were started only there, and on another site its levels may differ.", "Only the nearest neighbours are listed, so longer bonds may be left out.", "A shallow level's depth isn't the hybrid's own, since the model takes its mass and permittivity from the study in r²SCAN."], "values": {"host_band_gap_eV": 1.36, "stable_charges": [1, 0], "transition_levels": [{"charges": "+1/0", "above_valence_band_eV": 1.36, "below_conduction_band_eV": 0.0, "kind": "shallow donor"}]}, "structure": {"cell": {"a": 5.733, "c": 11.356}, "sites": [["Zn", "2a", 0, 0, 0], ["Zn", "2c", 0, 0.5, 0.25], ["Sn", "2b", 0, 0, 0.5], ["Si", "2d", 0, 0.5, 0.75], ["As", "8g", 0.2297, 0.2454, 0.8672]], "relaxed_in": "r²SCAN", "starting_structure": "a calculated one from the Open Quantum Materials Database"}, "ground_state": {"method": "r²SCAN", "program": "our DFT code", "energy_above_hull_meV_per_atom": 7, "magnetic_order": "none"}, "notes_on_the_results": {"notes": ["VASP then ran HSE06 on two of the defect's structures and on the perfect cell, with the atoms held. Those are the states that were stable in r²SCAN or might become so, and the hybrid hasn't tested any other charge. The valence-band top is the perfect cell's highest level, moved by r²SCAN's step from its k-point to the true top, and the gap of 1.4 eV is HSE06's by our DFT code. These values leave out spin–orbit coupling, which narrows the ground state's gap by 0.10 eV.", "As the Fermi level rises through the gap, the defect's charge goes from +1 to 0. (+1/0) is shallow: no deeper state of its electron was found, and a hydrogen-like model with a calculated band mass of 0.092 free-electron masses binds it by under 0.01 eV. No negative state was found to be stable in the gap.", "Counting from the valence-band top, the study from r²SCAN's energies, in the same gap, has (+1/0) shallow, under 0.01 eV from the conduction-band bottom by a hydrogen-like model.", "At a charge of +1, it has 4 As at 2.48 Å, where Zn had 4 As at 2.45 Å.", "The remaining notes are on the crystal's structure and ground state.", "At its size, the gap in r²SCAN is typically 20 to 40% too narrow, by our tests, and can be under half the real one."]}, "run_times": {"this_property": ["Our DFT code, r²SCAN single point (8 atoms, 4×4×4 k-mesh): 9 s on 4 vCPUs (AMD EPYC).", "Our DFT code, HSE06 single point with band energies (8 atoms, 75 k-points, bands at 3 k-points): 60 s on 16 vCPUs (AMD EPYC).", "Our DFT code, r²SCAN single point with band energies (8 atoms, 5×5×5 k-mesh, bands at 4 k-points): 12 s on 4 vCPUs (AMD EPYC).", "Our DFT code, r²SCAN DFPT Γ-point phonons, permittivity and Born charges with their ground state (8 atoms, 128 k-points, further k-points of its own for the field's response): 63 s on 16 vCPUs (AMD EPYC).", "pydefect, finite-size charge corrections, 12 runs: 2 s each on 4 vCPUs (AMD EPYC), summing to 24 s.", "Its runs, timed or not, include those on the perfect crystal, and the semilocal search for the defect's structures."]}}